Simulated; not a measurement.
{"formula": "Rb2CO3", "space_group": "Pnma", "property": "effective masses", "method": {"name": "r²SCAN without spin–orbit coupling or phonons, as the bare bands' conductivity masses, averaged over each edge's carriers at 300 K", "program": "The DFT code and BoltzTraP2 26.3.1", "known_error": "We have no test on bands as narrow as its holes', whose masses depend strongly on the functional, and whose real carriers often hop as small polarons, while in our tests the electrons' masses of 12 semiconductors were 8% off HSE06's."}, "notes": ["A carrier's mass is the harmonic mean over directions.", "The distance to the next band is the least at one k-point, among the states within 0.1 eV of the edge.", "Values are capped at 50 mₑ. A heavier mass is only rough, and the interpolation's noise can make it far too light.", "The remaining notes are on the crystal's structure and ground state.", "The gap in r²SCAN is typically 20 to 30% too narrow, by our tests."], "structure": {"cell": {"a": 7.484, "b": 5.952, "c": 9.98}, "sites": [["Rb", "4c", 0.0329, 0.25, 0.2265], ["Rb", "4c", 0.1841, 0.25, 0.5823], ["C", "4c", 0.2568, 0.25, 0.9176], ["O", "4c", 0.3221, 0.25, 0.0379], ["O", "8d", 0.2258, 0.0618, 0.8575]], "relaxed_in": "r²SCAN", "starting_structure": "a calculated one from the Materials Project"}, "values": {"electron_mass_mₑ": 0.59, "electron_masses_by_direction_mₑ": {"along a": 0.52, "along b": 0.62, "along c": 0.64}, "electron_density_of_states_mass_mₑ": 0.58, "effective_density_of_conduction_states_at_300_K_per_cm3": 1.1e+19, "conduction_bottom_at": "Γ", "distance_to_the_next_conduction_band_eV": 0.99, "hole_mass_mₑ": 6.8, "hole_masses_by_direction_mₑ": {"along b": 4.1, "along c": 5.4, "along a": "over 50"}, "hole_density_of_states_mass_mₑ": 8.5, "effective_density_of_valence_states_at_300_K_per_cm3": 6.3e+20, "valence_top_at": "Γ", "distance_to_the_next_valence_band_eV": 0.0}, "ground_state": {"method": "r²SCAN", "program": "dft", "energy_above_hull_meV_per_atom": 0, "magnetic_order": "none"}, "notes_on_the_results": {"notes": ["Holes, whose edge lies at Γ: 4.14 mₑ along b, 5.39 along c and 63 along a, with a harmonic mean of 6.77. Their density-of-states mass, with all bands and valleys, is 8.53 mₑ. At the edge's own wavevector, the next band lies 0.04 eV lower. Among the states within 0.1 eV of the edge, that vertical distance falls to zero."]}, "run_times": {"this_property": ["r²SCAN single point with band energies, 5 runs (24 atoms, 24 k-points): from 8 s (bands at 30 k-points) to 24 s (bands at 320 k-points) on 16 vCPUs (AMD EPYC), summing to 97 s.", "BoltzTraP2, band interpolation and Boltzmann transport (24 atoms, 5 bands, 270 irreducible k-points): 3 s on 4 vCPUs (Intel Xeon).", "Together these used 26 vCPU-minutes."]}}